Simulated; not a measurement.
{"formula": "WFeNi2", "space_group": "I4/mmm", "property": "electric field gradients and quadrupole couplings", "method": {"name": "r²SCAN", "program": "our DFT code", "known_error": "In our tests on 74 crystals, none a known magnet or with a U, 83 quadrupole couplings lay typically 10% from the measured ones, but small ones can be far off, and in four salts with nearly degenerate d orbitals Fe's Mössbauer splittings were mostly 1.6 to 3 times too large."}, "notes": ["The gradients are for atoms at rest. Vzz is the tensor's principal value of largest size. A coupling is the size of eQVzz/h, for the isotope's tabulated quadrupole moment Q (Stone, IAEA, INDC(NDS)-0833, 2021).", "Spin–orbit coupling is left out, which can move the gradients at and beside W. In our tests it moved some heavy elements' by next to nothing, and Bi's in Bi₂Se₃ by over half.", "The gradient at Ni is less sure than the known error says. In our repeats of gradients over 0.3 × 10²¹ V/m² that passed our other checks, our DFT code's and VASP's sizes differed by over a quarter at 17 of 48 sites of Ni and 12 of 44 of Ir, against 4% of all others.", "We haven't compared a gradient at W with measurement, so the known error doesn't cover it.", "The gradients are those of the magnetic state, whose order, uneven filling of the orbitals or slight distortion can give a site a gradient or an asymmetry that the structure's symmetry forbids. Where it makes a site's atoms differ, the largest is given. An NQR line leaves out the hyperfine field of that order, which would split it.", "The remaining notes are on the crystal's structure and ground state.", "r²SCAN puts the magnetic metals Cr, Fe and Co too low in energy beside many of their compounds, so one that has been made can seem unstable, most of all where that element is among its competing phases.", "r²SCAN can give a metal moments that are too large, or that the real one lacks, and can choose the wrong order."], "caution": "Some of these results are doubtful; see the notes after them.", "structure": {"cell": {"a": 3.611, "c": 7.33}, "sites": [["W", "2a", 0, 0, 0], ["Fe", "2b", 0, 0, 0.5], ["Ni", "4d", 0, 0.5, 0.25]], "relaxed_in": "r²SCAN", "starting_structure": "a calculated one from the Alexandria database"}, "values": {"sites": {"W": {"Vzz_1e21_V_per_m2": 8.0, "asymmetry": 0.0}, "Fe": {"Vzz_1e21_V_per_m2": 4.09, "asymmetry": 0.0}, "Ni": {"Vzz_1e21_V_per_m2": -1.46, "asymmetry": 0.0, "Vzz_axis": "along c", "isotope": "61Ni", "quadrupole_coupling_size_MHz": 5.71, "highest_NQR_line_MHz": 2.85}}}, "ground_state": {"method": "r²SCAN", "program": "our DFT code", "energy_above_hull_meV_per_atom": 156, "magnetic_order": "ferromagnetic"}, "notes_on_the_results": {"notes": ["By Löwdin's projections, Ni's d orbitals hold 8.79 electrons, and dxy + dx²−y² − (dxz + dyz)/2 − dz² is +0.03, with z along the axis of Vzz. These counts move charge from anions to cations, so they compare only between sites with like neighbours, and to about 0.03 electron. A positive imbalance makes Vzz more positive, but uneven p orbitals, which aren't counted, often outweigh it.", "At W and Fe, a coarser mesh of k-points may change the gradient by up to a quarter, or by 0.04 × 10²¹ V/m² where it is small."]}, "run_times": {"this_property": ["Our DFT code, r²SCAN single point with electric field gradients, 2 runs (4 atoms, spin-polarised): 51 s (8,192 k-points) and 1.7 min (21,296 k-points) on 16 vCPUs (AMD EPYC).", "Our DFT code, r²SCAN single point (4 atoms, 4,800 k-points, spin-polarised): 97 s on 4 vCPUs (AMD EPYC).", "Together these used 47 vCPU-minutes."]}}